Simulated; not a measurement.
{"formula": "MgFe3(P2O7)2", "space_group": "P2_1/c", "property": "relaxed structure and formation energy", "method": {"name": "r²SCAN+U (U = 2.5 eV on Fe)", "program": "dft", "known_error": "On oxides and halides with a U in our tests, it missed measured formation enthalpies by 0.03 eV per atom and volumes by 1% on average. Its competing phases and elements may have used any of our builds. Put on one zero, their energies agreed within 0.13 meV per atom in nine of ten, but about one magnetic run in fifty ended in another state."}, "notes": ["A learned potential took the relaxation's first steps, and DFT finished it. No distortion of lower symmetry was looked for, except any that an order of spins or orbitals brings, so the crystal may be unstable against one.", "The hull is built from a list of measured and predicted phases of these elements, in the same method. Most of those were relaxed by a learned potential and then loosely by DFT, which in a few left the potential's cell as it was.", "The energies of the metals with a U, and of O₂, F₂ and Cl₂, each have a shift that is fitted to measured formation enthalpies.", "A label such as Fe1 counts that element's sites, in the structure's order.", "The formation energy is relative to hcp Mg, Fe's fitted energy, black P (measured enthalpies usually start from red P or else from white P, which lies higher) and O₂'s fitted energy.", "In our tests on oxides, the gap in r²SCAN with a U missed measured ones by 0.5 eV on average, and was about as often too wide as too narrow.", "r²SCAN+U can choose the wrong magnetic order, or give one to a crystal that really has none."], "caution": "Some of these results are doubtful; see the notes after them.", "values": {"formation_energy_eV_per_atom": -2.343, "energy_above_hull_meV_per_atom": 48, "band_gap_eV": 2.87, "gap_is_direct": false, "least_direct_gap_eV": 3.34, "density_g_per_cm3": 3.74, "volume_Å3_per_atom": 10.88, "magnetic_order": "ferrimagnetic", "kind_of_order_is_decided_in_this_method": false, "net_moment_μB_per_formula_unit": 4.0, "dimensions_of_bonding": 3, "is_polar": false, "nearest_neighbours_Å": {"P–O": 1.5, "Fe–O": 2.01, "Mg–O": 2.17}, "neighbours": {"Mg": "6 O (2 at 2.17, 2 at 2.25 and 2 at 2.29 Å) [MgO₆ octahedron, angles 74 to 106°]", "Fe1": "6 O (2 at 2.02, 2 at 2.27 and 2 at 2.28 Å, the nearest two 180° apart) [FeO₆ octahedron, uneven bonds, angles 72 to 108°]", "Fe2": "6 O at 2.01 to 2.31 Å [FeO₆ octahedron, uneven bonds, angles 75 to 105°]", "P1 and P2": "4 O at 1.50 to 1.61 Å", "O1 and O5": "1 P at 1.52 Å, 1 Mg at 2.17 to 2.25 Å and 1 Fe at 2.27 to 2.31 Å", "O2": "1 P at 1.50 Å and 1 Fe at 2.01 Å (P–O–Fe 129°)", "O3": "2 P at 1.59 and 1.61 Å (140° apart)", "O4": "1 P at 1.55 Å, 2 Fe at 2.21 and 2.28 Å and 1 Mg at 2.29 Å", "O6 and O7": "1 P at 1.51 to 1.54 Å and 2 Fe at 2.02 to 2.13 Å"}, "shortest_distances_of_other_pairs_Å": {"Fe–Fe": 3.01, "Mg–Fe": 3.6}, "lowest_mixture_of_other_formulas": [{"formula": "Fe2P2O7", "space_group": "P2_1/c", "share_of_atoms": 0.5, "formation_energy_eV_per_atom": -2.231, "structure_is_from": "the Materials Project"}, {"formula": "MgFeP2O7", "space_group": "P-1", "share_of_atoms": 0.5, "formation_energy_eV_per_atom": -2.551, "structure_is_from": "the Materials Project"}], "energy_above_that_mixture_meV_per_atom": 48}, "structure": {"cell": {"a": 7.231, "b": 7.416, "c": 9.657, "beta": 112.4}, "sites": [["Mg", "2a", 0, 0, 0], ["Fe", "2b", 0.5, 0, 0], ["Fe", "4e", 0.3147, 0.1323, 0.4826], ["P", "4e", 0.0775, 0.0888, 0.7009], ["P", "4e", 0.3592, 0.7018, 0.1867], ["O", "4e", 0.1269, 0.237, 0.6124], ["O", "4e", 0.1397, 0.5502, 0.8376], ["O", "4e", 0.1551, 0.599, 0.16], ["O", "4e", 0.1861, 0.1101, 0.8728], ["O", "4e", 0.295, 0.6201, 0.6053], ["O", "4e", 0.4659, 0.709, 0.358], ["O", "4e", 0.4743, 0.5861, 0.1179]], "relaxed_in": "r²SCAN+U (U = 2.5 eV on Fe)", "before_relaxation": {"source": "a calculated one from the Materials Project", "space_group": "P2_1/c", "cell": {"a": 7.333, "b": 7.54, "c": 9.737, "beta": 111.94}, "sites": [["Mg", "2a", 0, 0, 0], ["Fe", "2b", 0.5, 0, 0], ["Fe", "4e", 0.3154, 0.134, 0.4853], ["P", "4e", 0.0772, 0.0827, 0.702], ["P", "4e", 0.3607, 0.7022, 0.1861], ["O", "4e", 0.1266, 0.2282, 0.6121], ["O", "4e", 0.1367, 0.5415, 0.8348], ["O", "4e", 0.1574, 0.6044, 0.1641], ["O", "4e", 0.1833, 0.1088, 0.8737], ["O", "4e", 0.2996, 0.62, 0.606], ["O", "4e", 0.4699, 0.7078, 0.3561], ["O", "4e", 0.4709, 0.5859, 0.1143]]}}, "notes_on_the_results": {"notes": ["Through its 6 O, Mg shares edges with 4 Fe, and corners with 6 P. Through its 6 O, Fe1 shares edges with 2 Mg and 2 Fe, and corners with 6 P. Through its 6 O, Fe2 shares edges with 1 Mg and 2 Fe, and corners with 6 P. Through its 4 O, P1 shares corners with 2 Mg, 4 Fe and 1 P (P–O–P 140°). Through its 4 O, P2 shares corners with 1 Mg, 5 Fe and 1 P (P–O–P 140°).", "No other structure of this formula was found to lie lower.", "The magnetic order is undecided, since the lowest states are too close to rank with confidence.", "Occupations of the d shells' natural orbitals, out of 1 for each spin, with U = 2.5 eV on Fe: Fe1, majority 1.00 × 4, 0.99 and minority 0.98, 0.12, 0.06, 0.04, 0.02; Fe2, majority 1.00 × 3, 0.99 × 2 and minority 0.99, 0.11, 0.07, 0.03 × 2.", "The electrons with a U may settle in several states, and this is the lowest that a search found in this cell.", "The band gap runs from the top of the valence bands at a point near k = (0, 0.33, 0) in the minority spin to the bottom of the conduction bands at Γ in the other. At their nearest, the two edges' k-points lie 0.28 Å⁻¹ apart. The least direct gap within one spin lies at Γ. Here k is in the reciprocal axes of the conventional cell."]}, "run_times": {"relaxation_and_ground_state": ["The learned potential PET-OMat, first guess at the structure, which DFT may not use (44 atoms): 11 s on 4 vCPUs (Intel Xeon).", "r²SCAN+U single point, 24 runs: from 20 s (44 atoms, 18 k-points, spin-polarised, light settings) to 4.1 min (44 atoms, 100 k-points, spin-polarised) on 4 vCPUs, summing to 33 min.", "r²SCAN+U single point, 4 runs (spin-polarised): from 18 s (44 atoms, 18 k-points, light settings) to 2.0 min (88 atoms, 50 k-points) on 16 vCPUs (AMD EPYC), summing to 3.6 min.", "r²SCAN+U single point (88 atoms, 9 k-points, spin-polarised, light settings): 4 s on one H100 GPU.", "r²SCAN+U search for the lowest filling of the orbitals, 2 runs (44 atoms, 6 k-points, spin-polarised, light settings): 67 s to 8.3 min each on 4 vCPUs (Intel Xeon 6975P-C).", "r²SCAN+U relaxation (44 atoms, 24 k-points, spin-polarised, 8 steps): 3.0 min on 4 vCPUs (Intel Xeon 6975P-C).", "r²SCAN+U single point with band energies, 2 runs (44 atoms, 100 k-points, spin-polarised): 5 s (bands at 15 k-points) and 5 s (bands at 75 k-points) on one H100 GPU.", "Together these used 4.0 vCPU-hours and 13 s of an H100."]}}